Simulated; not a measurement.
{"formula": "AcGaIO6", "space_group": "P312", "property": "band gap", "method": {"name": "HSE06, without phonons or spin–orbit coupling", "program": "dft", "known_error": "We have no test on such magnets, and in our tests on 44 magnetic insulators of 3d metals HSE06 missed the measured gap by 0.7 eV on average."}, "notes": ["The least direct gap is taken within one spin.", "HSE06's band edges were sought on its k-mesh, at points where the ground state's bands lie at or near their edges, and where its own levels pointed to a narrower gap. So a place that symmetry doesn't fix is usually taken from those bands, and is only rough.", "HSE06 with spin–orbit coupling isn't set up here for magnets.", "Spin–orbit coupling, which is left out, may change this gap.", "Coordinates of k are in the reciprocal axes of the conventional cell.", "The remaining notes are on the crystal's structure and ground state.", "Without a U, r²SCAN can turn an insulating oxide or halide with moments into a metal.", "r²SCAN can give a metal moments that are too large, or that the real one lacks, and can choose the wrong order."], "caution": "The crystal's structure or ground state is in some doubt; see the notes after the results.", "structure": {"cell": {"a": 5.265, "c": 5.423}, "sites": [["Ga", "1a", 0, 0, 0], ["Ac", "1d", "1/3", "2/3", 0.5], ["I", "1e", "2/3", "1/3", 0], ["O", "6l", 0.3318, 0.0438, 0.7931]], "relaxed_in": "r²SCAN", "starting_structure": "a calculated one from the Alexandria database"}, "values": {"band_gap_eV": 0.51, "gap_type": "between opposite spins", "valence_top_at": "near k = (0.33, 0.33, 0.48)", "conduction_bottom_at": "Γ", "least_direct_gap_eV": 3.3, "least_direct_gap_at": "near k = (0, 0, 0.02)", "band_gap_with_spin_orbit_eV": null, "sizes_of_the_largest_moments_within_atomic_spheres_μB": {"O": 0.13, "I": 0.11}}, "ground_state": {"method": "r²SCAN", "program": "dft", "energy_above_hull_meV_per_atom": 78, "band_gap_eV": 0.0, "band_gap_with_spin_orbit_eV": 0.0, "magnetic_order": "ferromagnetic", "kind_of_order_is_decided_in_this_method": false}, "notes_on_the_results": {"notes": ["The valence top is in the majority spin, and the conduction bottom in the other.", "The structure was relaxed as a metal's, since r²SCAN leaves it no gap.", "The remaining notes are on the crystal's structure and ground state.", "The magnetic order is undecided, since a rougher run with opposed spins, which are slight within the atomic spheres, ended near or below parallel spins and wasn't followed up.", "Spin–orbit coupling takes the ground state's density of states at the Fermi level from 0.07 to 0.04 per eV per atom."]}, "run_times": {"this_property": ["HSE06 single point with band energies (9 atoms, 5×5×5 k-mesh, bands at 6 k-points, spin-polarised): 85 s on 16 vCPUs (Intel Xeon)."]}}